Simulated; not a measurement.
{"formula": "Ca2Pt4Ga3Al", "space_group": "P-4m2", "property": "relaxed structure and formation energy", "method": {"name": "r²SCAN", "program": "our DFT code", "known_error": "On alloys and other crystals with few anions or none in our tests, it missed measured formation enthalpies by 0.05 eV per atom and volumes by 1.5% on average. Its competing phases and elements may have used any of our builds. Put on one zero, their energies agreed within 0.13 meV per atom in nine of ten, but about one magnetic run in fifty ended in another state."}, "notes": ["A learned potential took the relaxation's first steps, and DFT finished it. No distortion of lower symmetry was looked for, except any that an order of spins or orbitals brings, so the crystal may be unstable against one.", "The values with spin–orbit coupling rest on a further run, with no atom moved. All the others leave it out. In our tests on six compounds, our DFT code and VASP differed by 0.01 eV per atom on average in the coupling's effect on the formation energy.", "The hull is built from a list of measured and predicted phases of these elements, in the same method. Most of those were relaxed by a learned potential and then loosely by DFT, which in a few left the potential's cell as it was.", "In our tests the cohesive energies of 22 transition metals missed by 0.4 eV per atom on average, and a compound carries its elements' errors in proportion.", "The states at the Fermi level are averaged over about 0.1 eV.", "A label such as Pt1 counts that element's sites, in the structure's order.", "The formation energy is relative to fcc Ca, fcc Pt, α-Ga and fcc Al.", "Our list of phases has no other structure of this formula, so none was compared."], "structure": {"cell": {"a": 4.124, "c": 10.874}, "sites": [["Ca", "2g", 0, 0.5, 0.248], ["Pt", "1a", 0, 0, 0], ["Pt", "1b", 0.5, 0.5, 0], ["Pt", "2g", 0, 0.5, 0.6354], ["Ga", "1c", 0.5, 0.5, 0.5], ["Ga", "2g", 0, 0.5, 0.8658], ["Al", "1d", 0, 0, 0.5]], "relaxed_in": "r²SCAN", "before_relaxation": {"source": "a calculated one from the Alexandria database", "space_group": "P-4m2", "cell": {"a": 4.167, "c": 10.94}, "sites": [["Ca", "2g", 0, 0.5, 0.2502], ["Pt", "1a", 0, 0, 0], ["Pt", "1b", 0.5, 0.5, 0], ["Pt", "2g", 0, 0.5, 0.6355], ["Ga", "1c", 0.5, 0.5, 0.5], ["Ga", "2g", 0, 0.5, 0.8653], ["Al", "1d", 0, 0, 0.5]]}}, "values": {"formation_energy_eV_per_atom": -0.998, "energy_above_hull_meV_per_atom": 0, "cohesive_energy_eV_per_atom": 4.9, "band_gap_eV": 0.0, "states_at_fermi_level_per_eV_per_atom": 0.41, "unenhanced_sommerfeld_coefficient_mJ_per_K2_per_mol_of_atoms": 0.97, "density_g_per_cm3": 9.85, "volume_Å3_per_atom": 18.49, "magnetic_order": "none", "formation_energy_with_spin_orbit_eV_per_atom": -0.976, "band_gap_with_spin_orbit_eV": 0.0, "states_at_fermi_level_with_spin_orbit_per_eV_per_atom": 0.4, "dimensions_of_bonding": 3, "is_polar": false, "nearest_neighbours_Å": {"Pt–Ga": 2.5, "Pt–Al": 2.53, "Ca–Ga": 3.17}, "neighbours": {"Ca": "6 Ga (4 at 3.17 and 2 at 3.43 Å), 8 Pt (4 at 3.18 and 4 at 3.39 Å) and 2 Al at 3.43 Å", "Pt1 and Pt2": "4 Ga at 2.53 Å, 4 Pt at 2.92 Å and 4 Ca at 3.39 Å [distorted cuboctahedron]", "Pt3": "3 Ga (1 at 2.50 and 2 at 2.53 Å), 2 Al at 2.53 Å and 4 Ca at 3.18 Å", "Ga1": "4 Pt at 2.53 Å, 4 Al at 2.92 Å and 4 Ca at 3.43 Å [distorted cuboctahedron]", "Ga2": "5 Pt (1 at 2.50 and 4 at 2.53 Å) and 4 Ca at 3.17 Å", "Al": "4 Pt at 2.53 Å, 4 Ga at 2.92 Å and 4 Ca at 3.43 Å [distorted cuboctahedron]"}, "lowest_mixture_of_other_formulas": [{"formula": "CaPt2Ga2", "space_group": "P4/nmm", "share_of_atoms": 0.5, "formation_energy_eV_per_atom": -0.955, "structure_is_from": "OQMD"}, {"formula": "CaPtGa", "space_group": "Pnma", "share_of_atoms": 0.3, "formation_energy_eV_per_atom": -0.989, "structure_is_from": "the Materials Project"}, {"formula": "PtAl", "space_group": "P2_13", "share_of_atoms": 0.2, "formation_energy_eV_per_atom": -1.11, "structure_is_from": "the Materials Project"}], "energy_above_that_mixture_meV_per_atom": -1}, "notes_on_the_results": {"notes": ["The relaxed crystal is itself among the listed phases, one from Alexandria.", "No lower state came from starting with parallel spins."]}, "run_times": {"relaxation_and_ground_state": ["The learned potential PET-MAD, first guess at the structure, which DFT may not use (10 atoms): 14 s on 4 vCPUs (AMD EPYC).", "Our DFT code, r²SCAN single point, 5 runs (10 atoms): from 15 s (196 k-points, light settings) to 27 s (196 k-points, spin-polarised, light settings) on 4 vCPUs (AMD EPYC), summing to 1.9 min.", "Our DFT code, r²SCAN relaxation (10 atoms, 196 k-points, 5 steps): 23 s on 4 vCPUs (AMD EPYC).", "Our DFT code, r²SCAN single point with band energies (10 atoms, 256 k-points, bands at 126 k-points): 17 s on 16 vCPUs (AMD EPYC).", "Our DFT code, r²SCAN single point with density of states (10 atoms, 147 k-points, 1,176-point k-mesh for the density of states): 40 s on 4 vCPUs (AMD EPYC).", "Our DFT code, r²SCAN+SOC single point with density of states (10 atoms, 147 k-points, 1,176-point k-mesh for the density of states): 26 s on 16 vCPUs (AMD EPYC).", "Together these used 24 vCPU-minutes."]}}